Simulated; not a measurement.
{"formula": "CdZn3Se4", "space_group": "P-43m", "property": "barrier to an ion's migration", "of": {"ion": "Zn", "charge": 2, "mechanism": "interstitial", "path": "the easiest"}, "method": {"name": "r²SCAN in a supercell, on paths from nudged elastic bands in the learned potential PET-MAD", "program": "The DFT code, with UPET 0.3.1 and ASE 3.30 for the paths", "known_error": "For insulators' own interstitials we have compared only four barriers with measurements, and plain r²SCAN was 0.2 to 0.4 eV too low for F in three fluorites, and 0.06 for Ag in AgBr."}, "notes": ["The barrier is the least energy, above the lowest form of one isolated interstitial, at which the hops that were found join into an endless path. The energy to make the interstitial, its binding to other defects, and zero-point motion are left out.", "The supercell has 64 atoms and repeats every 11.6 Å, with the crystal's lattice held. The interstitial is made by adding Zn²⁺, against a uniform background charge, so no polaron goes with it.", "The potential's own figures and the hops' lengths come from structures that the learned potential PET-MAD relaxed and DFT didn't. The potential was trained on r²SCAN, and has no notion of charge.", "The search follows a limited number of forms and hops, and can miss a lower path.", "Fixed settings of the search for hops, unless a run says otherwise: BFGS relaxes the defect's forms to 0.015 eV/Å or for 150 steps, whichever comes first. Each hop is first relaxed halfway along, in up to 5 of the roomiest ways past the atoms in between. Only hops that may bear on a barrier, and a few more, get a band, by one of those ways. Another way gets one only if its middle lies below that band's top, so a lower way can be missed. A band starts with 5 to 9 images between its ends, and has springs of 1 eV/Å² and the improved tangent. FIRE moves it to 0.3 eV/Å or for 25 steps, and then, with its top image climbing and looser limits for the others, to 0.04 eV/Å or for 80 steps. A band that passes a resting place is split there. A top image that hasn't settled is then moved on its own, by BFGS. A hop is given up if its ends relax to other places, if over 0.12 eV/Å is left on its top image, or if an atom jumps over 2.2 Å between images. In a larger cell BFGS relaxes each form and saddle to 0.01 eV/Å or for 110 steps, with a saddle kept from moving along its band. Any band still running 120 minutes into the search is stopped, and so is any relaxation at 180 minutes.", "Fixed settings of DFT's correction of a hop: it takes up to 10 quasi-Newton steps, which start from the potential's force constants and move no atom over 0.2 Å. They end once the next is predicted to change the energy by under 0.02 eV, or 0.06 after the last that is allowed, and that change is added. A saddle whose first forces reach 0.15 eV/Å (rms) is also tested by a step off it, if any step is left.", "The remaining notes are on the crystal's structure and ground state.", "The gap in r²SCAN is typically 20 to 30% too narrow, by our tests."], "caution": "Some of these results are doubtful; see the notes after them.", "values": {"barrier_eV": 0.8, "path_crosses_the_crystal": "in all three directions", "hops_calculated_in_DFT": [{"between": "form B and form C", "length_Å": 2.53, "direction": "along ⟨111⟩", "saddle_above_the_lowest_form_eV": 0.8}], "energy_above_the_lowest_form_eV": {"form A": 0.0, "form B": 0.16, "form C": 0.75}, "neighbours_of_the_moving_ion": {"at_the_limiting_saddle": "5 Se at 2.58 to 2.95 Å and 1 Cd at 2.79 Å", "nearest_other_atom_there": "Zn at 2.66 Å", "nearest_Se_there_had_they_not_moved": "2.59 to 2.99 Å"}, "by_the_learned_potential_alone": {"barrier_without_size_correction_eV": 0.7, "energies_along_the_limiting_hop_without_size_correction_eV": [0.14, 0.28, 0.47, 0.63, 0.7, 0.64, 0.6], "limiting_hop_bows_by_Å": 0.0}}, "structure": {"cell": {"a": 5.783}, "sites": [["Cd", "1a", 0, 0, 0], ["Zn", "3c", 0, 0.5, 0.5], ["Se", "4e", 0.2615, 0.2615, 0.2615]], "relaxed_in": "r²SCAN", "starting_structure": "a calculated one from the Materials Project"}, "ground_state": {"method": "r²SCAN", "program": "dft", "energy_above_hull_meV_per_atom": 14, "magnetic_order": "none"}, "notes_on_the_results": {"notes": ["As the potential relaxes it in this supercell, without DFT, the interstitial can rest in several forms. Form A is at (0.50, 0.50, 0.50), with 4 Se at 2.44 Å and 6 Zn at 3.04 Å. Form B, which is 0.14 eV higher, is at (0.00, 0.00, 0.50), with 4 Se at 2.51 Å and 2 Cd at 3.08 Å. Form C, which is 0.60 eV higher, is at (0.26, 0.26, 0.74), with 1 Cd at 2.74 Å, 6 Se at 2.78 to 3.04 Å and 3 Zn at 2.63 Å.", "For the interstitial, DFT's energy is that of a structure which the potential relaxed and DFT didn't, since DFT's forces on it were already small.", "The barrier isn't corrected for the strain between the defect and its periodic copies, which is often worth 0.1 eV. The potential's correction, from a cell of 256 atoms (20.0 Å), wasn't applied, since not every form and saddle could be followed into that cell.", "On the potential's interstitial and saddle, r²SCAN found forces of 0.11 eV/Å (rms). Relaxing the saddle in r²SCAN moved atoms by up to 0.37 Å. That took 4 steps for the saddle.", "Of 4 candidate hops, the potential has a finished band for each. With no correction for the cell's size, it has the limiting hop's top at 0.70 eV. The lowest hops that this calculation left to the potential are one from form A to form C, of 2.39 Å along ⟨111⟩, with its top at 0.61 eV; one from form C to form C, in which 2 atoms move together, by 2.46 and 2.46 Å, at 0.87 eV; one from form C to form C, in which 2 atoms move together, by 2.47 and 2.46 Å, at 0.96 eV.", "In the supercell the potential has 0.70 eV for the saddle that limits its own easiest path, and on the same structures, with no atom moved, a second potential, PET-OMat, has 0.29 eV.", "The remaining notes are on the crystal's structure and ground state.", "Learned potentials relaxed some other structures of this formula and put them higher, and DFT didn't calculate them, so one may still be lower."]}, "run_times": {"this_property": ["The learned potential PET-MAD, relaxations and nudged elastic bands for an interstitial's hops, then single points of the smaller cell in PET-OMat (65 atoms, at least 4 paths, minima and saddles relaxed again with 257 atoms): 9.4 min on 16 vCPUs (AMD EPYC).", "The learned potential PET-MAD, finite-difference Hessian to precondition DFT's steps, 4 runs (65 atoms): 46 to 48 s each on 4 vCPUs (AMD EPYC), summing to 3.1 min.", "r²SCAN single point, 11 runs (65 atoms, 1 k-point, charged cell): 40 to 53 s each on 4 vCPUs (AMD EPYC), summing to 8.1 min.", "Together these used 3.2 vCPU-hours."]}}